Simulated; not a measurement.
{"formula": "Ca2InGaO5", "space_group": "Cmc2_1", "property": "Bader charges", "method": {"name": "r²SCAN, with Bader's analysis of the density", "program": "our DFT code", "known_error": "In our tests on over 100 crystals, our DFT code's and VASP's mean charges of an element differed by 0.01 e in the median, and by about 0.3 e at most, in perchlorates, where our DFT code's match a calculation with all the electrons."}, "notes": ["Sites are numbered by element in the order of the structure's list, and are given only where an element's atoms differ by 0.05 e or more.", "A Bader charge is not an oxidation state: in a salt it's usually smaller, and in an alloy it also counts how the atoms share the space.", "Our own script averages the atoms' charges, and gives any maximum of the density on a bond between two like atoms of a non-metal or metalloid to those atoms.", "The remaining notes are on the crystal's structure and ground state.", "The gap in r²SCAN is typically 20 to 30% too narrow, by our tests."], "structure": {"cell": {"a": 3.217, "b": 13.445, "c": 10.706}, "sites": [["Ca", "4a", 0, 0.1251, 0], ["Ca", "4a", 0, 0.1277, 0.4817], ["In", "4a", 0, 0.2356, 0.7271], ["Ga", "4a", 0, 0.4961, 0.2514], ["O", "4a", 0, 0.067, 0.7052], ["O", "4a", 0, 0.2738, 0.3634], ["O", "4a", 0, 0.284, 0.0894], ["O", "4a", 0, 0.3869, 0.664], ["O", "4a", 0, 0.4917, 0.9232]], "relaxed_in": "r²SCAN", "starting_structure": "a calculated one from the Alexandria database"}, "values": {"mean_charges_e": {"Ca": 1.58, "In": 1.9, "Ga": 1.89, "O": -1.39}, "charges_of_unlike_sites_e": {"O1": -1.35, "O2": -1.38, "O3": -1.39, "O4": -1.38, "O5": -1.44}, "mean_basin_volumes_Å3": {"Ca": 11.7, "In": 11.9, "Ga": 8.9, "O": 14.3}}, "ground_state": {"method": "r²SCAN", "program": "our DFT code", "energy_above_hull_meV_per_atom": 13, "magnetic_order": "none"}, "run_times": {"this_property": ["Our DFT code, r²SCAN single point with Bader charges (18 atoms, 180 k-points): 35 s on 4 vCPUs (AMD EPYC)."]}}